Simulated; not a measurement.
{"formula": "Ba2LaWO6", "space_group": "C2/m", "property": "altermagnetism and spin splitting", "method": {"name": "r²SCAN+U (U = 3 eV on W)", "program": "dft", "known_error": "Its classing of a given order agreed with a second analysis for all 137 antiferromagnets in our tests, so it is as sure as the calculated order and structure."}, "notes": ["In the calculated order, spins are opposed in half of the W–W pairs at 6.05 Å and in 2/3 at 6.11 Å. The real crystal's pattern can be another.", "The values leave out spin–orbit coupling.", "The remaining notes are on the crystal's structure and ground state.", "The gap in r²SCAN+U may be too narrow, but a U on Mo or W can also open a gap in a crystal that is really a metal.", "The magnetic orders were compared without spin–orbit coupling, which is strong on W, and can change which is lowest.", "r²SCAN+U can choose the wrong magnetic order, or give one to a crystal that really has none.", "A U can give moments to a compound with one d electron that really has none, as it does the metal SrVO₃, and VO₂, whose ions really pair."], "caution": "The crystal's structure or ground state is in some doubt; see the notes after the results.", "values": {"is_altermagnet": false, "largest_spin_moment_within_a_sphere_μB": 0.42}, "structure": {"cell": {"a": 10.447, "b": 6.116, "c": 6.171, "beta": 125.48}, "sites": [["Ba", "4i", 0.2473, 0, 0.7378], ["La", "2a", 0, 0, 0], ["W", "2d", 0, 0.5, 0.5], ["O", "4i", 0.2801, 0, 0.2124], ["O", "8j", 0.038, 0.2669, 0.3101]], "relaxed_in": "r²SCAN+U (U = 3 eV on W)", "starting_structure": "a calculated one from the Alexandria database"}, "ground_state": {"method": "r²SCAN+U", "program": "dft", "energy_above_hull_meV_per_atom": 29, "magnetic_order": "antiferromagnetic"}, "notes_on_the_results": {"notes": ["It isn't an altermagnet, since a translation takes one spin's atoms to the other's, which makes the two spins' bands the same at every k-point. None of the orders that were searched is one.", "The remaining notes are on the crystal's structure and ground state.", "The lowest calculated mixture of competing phases rests on the fitted energy of W, with which that metal's compounds are usually off by 0.1 eV for each of its atoms, and seldom by over 0.3. Alloys and other metal-rich compounds of W are left out in r²SCAN+U, and one of them might lower the mixture."]}}